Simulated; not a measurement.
{"formula": "NaV2SbO8", "space_group": "C2/m", "property": "relaxed structure and formation energy", "method": {"name": "r²SCAN", "program": "dft", "known_error": "On oxides and halides in our tests, it missed measured formation enthalpies by 0.07 eV per atom and volumes by 1% on average. Its competing phases and elements may have used any of our builds. Put on one zero, their energies agreed within 0.13 meV per atom in nine of ten, but about one magnetic run in fifty ended in another state."}, "notes": ["A learned potential took the relaxation's first steps, and DFT finished it. No distortion of lower symmetry was looked for, except any that an order of spins or orbitals brings, so the crystal may be unstable against one.", "The values with spin–orbit coupling rest on a further run, with no atom moved. All the others leave it out.", "The hull is built from a list of measured and predicted phases of these elements, in the same method. Most of those were relaxed by a learned potential and then loosely by DFT, which in a few left the potential's cell as it was.", "In our tests the cohesive energies of 22 transition metals missed by 0.4 eV per atom on average, and a compound carries its elements' errors in proportion.", "A label such as O1 counts that element's sites, in the structure's order.", "The formation energy is relative to bcc Na, bcc V, rhombohedral Sb and O₂ molecules.", "Our list of phases has no other structure of this formula, so none was compared.", "In a chromate or an alkali metal's vanadate, the gap in r²SCAN can be too wide, as four were by 15 to 23% in our tests."], "structure": {"cell": {"a": 8.608, "b": 5.671, "c": 6.893, "beta": 90.65}, "sites": [["Na", "2a", 0, 0, 0], ["V", "4i", 0.3602, 0, 0.2736], ["Sb", "2c", 0, 0, 0.5], ["O", "4i", 0.226, 0, 0.4564], ["O", "4i", 0.2772, 0, 0.0648], ["O", "8j", 0.026, 0.2397, 0.7056]], "relaxed_in": "r²SCAN", "before_relaxation": {"source": "a guess, made by putting other elements into another crystal's structure, and relaxing or resizing it with learned potentials", "space_group": "C2/m", "cell": {"a": 8.67, "b": 5.629, "c": 7.038, "beta": 91.7}, "sites": [["Na", "2a", 0, 0, 0], ["V", "4i", 0.3557, 0, 0.278], ["Sb", "2c", 0, 0, 0.5], ["O", "4i", 0.2237, 0, 0.4574], ["O", "4i", 0.2694, 0, 0.0711], ["O", "8j", 0.0285, 0.2395, 0.7029]]}}, "values": {"formation_energy_eV_per_atom": -2.219, "energy_above_hull_meV_per_atom": 0, "cohesive_energy_eV_per_atom": 5.19, "band_gap_eV": 3.06, "gap_is_direct": false, "least_direct_gap_eV": 3.34, "density_g_per_cm3": 3.7, "volume_Å3_per_atom": 14.02, "magnetic_order": "none", "formation_energy_with_spin_orbit_eV_per_atom": -2.215, "band_gap_with_spin_orbit_eV": 3.06, "least_direct_gap_with_spin_orbit_eV": 3.34, "dimensions_of_bonding": 3, "is_polar": false, "nearest_neighbours_Å": {"V–O": 1.6, "Sb–O": 1.97, "Na–O": 2.42}, "neighbours": {"Na": "6 O (2 at 2.42 and 4 at 2.45 Å) [NaO₆ octahedron, angles 67 to 113°]", "V": "4 O (1 at 1.60, 1 at 1.72 and 2 at 1.78 Å) [VO₄ tetrahedron, uneven bonds]", "Sb": "6 O at 1.97 Å [SbO₆ octahedron, angles 87 to 93°]", "O1": "1 V at 1.72 Å and 1 Sb at 1.97 Å (V–O–Sb 142°)", "O2": "1 V at 1.60 Å and 1 Na at 2.42 Å", "O3": "1 V at 1.78 Å, 1 Sb at 1.97 Å (V–O–Sb 133°) and 1 Na at 2.45 Å"}, "shortest_distances_of_other_pairs_Å": {"Na–Sb": 3.45, "V–Sb": 3.45, "Na–V": 3.61, "V–V": 3.92}, "lowest_mixture_of_other_formulas": [{"formula": "NaV3O8", "space_group": "P2_1/m", "share_of_atoms": 0.667, "formation_energy_eV_per_atom": -2.503, "structure_is_from": "the Materials Project"}, {"formula": "NaSb3O8", "space_group": "C2/c", "share_of_atoms": 0.333, "formation_energy_eV_per_atom": -1.606, "structure_is_by_analogy": true}], "energy_above_that_mixture_meV_per_atom": -15}, "notes_on_the_results": {"notes": ["Through its 6 O, Na shares edges with 2 Sb, and corners with 6 V. Through its 4 O, V shares corners with 3 Na and 3 Sb. Through its 6 O, Sb shares edges with 2 Na, and corners with 6 V.", "The relaxed crystal is itself among the listed phases, one built by analogy with a form of KV₂SbO₈.", "No moments survive from a start with parallel spins.", "The band gap is indirect, from the zone-boundary point k = (0, 0, 0.5) to a point near k = (0.03, 0.6, −0.02). The least direct gap lies at a point near k = (1, 0.24, 0). Here k is in the reciprocal axes of the conventional cell."]}, "run_times": {"relaxation_and_ground_state": ["The learned potential PET-OMat, first guess at the structure, which DFT may not use (12 atoms): 12 s on 4 vCPUs (AMD EPYC).", "r²SCAN single point, 3 runs (12 atoms): from 8 s (45 k-points) to 22 s (245 k-points) on 4 vCPUs, summing to 52 s.", "r²SCAN relaxation (12 atoms, 48 k-points, 9 steps): 27 s on 4 vCPUs (Intel Xeon).", "r²SCAN single point with band energies (12 atoms, 64 k-points, bands at 115 k-points): 8 s on 16 vCPUs (AMD EPYC).", "r²SCAN single point with band energies, 2 runs (12 atoms, 64 k-points): 10 s (bands at 15 k-points) and 13 s (bands at 44 k-points) on 4 vCPUs (AMD EPYC).", "r²SCAN+SOC single point with band energies (12 atoms, 45 k-points, bands at 12 k-points): 5 s on 16 vCPUs (AMD EPYC).", "Together these used 11 vCPU-minutes."]}}